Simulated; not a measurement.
{"formula": "BaRhIn3", "space_group": "Pnma", "property": "plasma frequency and Fermi velocity", "method": {"name": "r²SCAN", "program": "The DFT code and BoltzTraP2 26.3.1", "known_error": "In our tests on 28 metals, its plasma frequencies missed the measured ones by 13% in the median and were mostly too high, most of all in the magnets Fe and FeSn, at 1.7 and 2.6 times the measured."}, "notes": ["BoltzTraP2 interpolated the bands from 1308 irreducible k-points. The sums over the Fermi surface are at 300 K, without spin–orbit coupling. The plasma frequency is Drude's, unscreened. All electrons are taken to have one mean free path λ, which isn't calculated. Correlations that make electrons heavier are left out."], "structure": {"cell": {"a": 9.206, "b": 4.598, "c": 12.215}, "sites": [["Ba", "4c", 0.1809, 0.25, 0.0022], ["Rh", "4c", 0.1093, 0.25, 0.3566], ["In", "4c", 0.0543, 0.25, 0.5788], ["In", "4c", 0.3607, 0.25, 0.7229], ["In", "4c", 0.3791, 0.25, 0.2729]], "relaxed_in": "r²SCAN", "starting_structure": "a calculated one from the Alexandria database"}, "values": {"plasma_frequency_eV": 3.33, "rms_fermi_velocity_1e5_m_per_s": 4.71, "resistivity_times_mean_free_path_1e-16_ohm_m2": 22.0, "lowest_plasma_frequency_eV": 2.89, "highest_plasma_frequency_eV": 4.07, "resistivity_times_mean_free_path_along_best_axis_1e-16_ohm_m2": 14.9, "resistivity_times_mean_free_path_along_worst_axis_1e-16_ohm_m2": 29.3}, "ground_state": {"method": "r²SCAN", "program": "dft", "energy_above_hull_meV_per_atom": 57, "magnetic_order": "none"}, "notes_on_the_results": {"notes": ["The plasma frequency is 4.07 eV along b, 2.90 along a and 2.89 along c, with a root mean square of 3.33. On their own k-mesh, these sums have 0.50 states per eV and atom at the Fermi level.", "The resistivity times λ is 14.9 × 10⁻¹⁶ Ω m² along b, 28.3 along c and 29.3 along a, with a harmonic mean of 22.0."]}, "run_times": {"this_property": ["r²SCAN single point with band energies, 10 runs (20 atoms, 108 k-points): from 32 s (bands at 36 k-points) to 2.5 min (bands at 654 k-points) on 16 vCPUs (Intel Xeon), summing to 15 min.", "BoltzTraP2, band interpolation and Boltzmann transport, 5 runs (20 atoms): from 3 s (11 bands, 36 irreducible k-points) to 11 s (13 bands, 1,308 irreducible k-points) on 4 vCPUs (Intel Xeon), summing to 26 s.", "Together these used 4.1 vCPU-hours."]}}